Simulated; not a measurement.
{"formula": "CdSnP2", "space_group": "I-42d", "property": "sound speeds, the Debye temperature, and rough estimates of the thermal conductivity", "method": {"name": "Christoffel's equation for sound, starting from the crystal as relaxed in PBE+D3", "program": "dft", "run_in": "PBE+D3", "by_quantity": ["Debye temperature, longitudinal speed of sound, transverse speed of sound: PBE+D3, from the elastic constants"], "in_general": "The elastic constants, from strained cells in the ground state's own method, give the speeds and the Debye temperature. Cahill's model gives the conductivity of a glass, and Slack's formula a rough one for the crystal, with no scattering calculated and the anharmonicity guessed from Poisson's ratio. In our test on 51 measured crystals, with r²SCAN's elastic constants, Slack's was typically off by a factor of 2.6, either way. The ground state's own program gives the stresses. Our own scripts fit the elastic constants to them, and apply the published formulas."}, "structure": {"cell": {"a": 5.906, "c": 11.567}, "sites": [["Cd", "4a", 0, 0, 0], ["Sn", "4b", 0, 0, 0.5], ["P", "8d", 0.2551, 0.25, 0.125]], "relaxed_in": "PBE+D3", "starting_structure": "a calculated one from the Materials Project"}, "values": {"longitudinal_sound_speed_of_a_polycrystal_in_km/s": 4.59, "shear_sound_speed_of_a_polycrystal_in_km/s": 2.44, "Debye_mean_of_the_sound_speeds_in_km/s": 2.7, "highest_sound_speed_in_any_direction_in_km/s": 4.91, "lowest_sound_speed_in_any_direction_in_km/s": 1.92, "acoustic_impedance_of_a_polycrystal_in_MRayl": 22.2, "Debye_temperature_from_the_elastic_constants_in_K": 274, "least_lattice_thermal_conductivity_at_300_K_by_Cahill's_model_in_W/(m_K)": 0.58, "lattice_thermal_conductivity_at_300_K_by_Slack's_formula_in_W/(m_K)": 3.6}, "notes_on_the_results": {"notes": ["Sound, from the elastic constants by the DFT code's PBE+D3: in a polycrystal 4.59 km/s lengthwise and 2.44 in shear, from a bulk modulus of 63.4 GPa, a shear modulus of 28.8 GPa and a density of 4.83 g/cm³. Its acoustic impedance is 22.2 MRayl.", "The three waves' speeds in km/s are 4.27, 2.87 and 2.85 along a; 4.22, 2.87 and 2.87 along c. Over all directions they range from 1.92 to 4.91.", "Debye temperature: 274 K, from a mean speed of 2.70 km/s, which is over the single crystal's directions and weights the slowest waves most.", "Cahill's model gives 0.58 W/(m K) at 300 K for the conductivity that its lattice would have as a glass, which is roughly the least that it could have.", "Slack's formula gives 3.6 W/(m K) at 300 K, for 8 atoms in the primitive cell and a Grüneisen parameter of 1.79, which is only guessed from Poisson's ratio, 0.30. No scattering of phonons was calculated."]}, "run_times": {"this_calculation": ["PBE+D3 relaxation in a fixed cell for the elastic constants, 4 runs (8 atoms, 12×12×12 k-mesh): from 40 s to 58 s (both of those: 4 steps) on 16 vCPUs (AMD EPYC), summing to 3.5 min."]}}